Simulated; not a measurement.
{"formula": "Cr2P3TeO12", "space_group": "Cc", "property": "orbital make-up of the electronic states", "method": {"name": "r²SCAN+U (U = 1 eV on Cr), with Löwdin's projections of the states", "program": "our DFT code", "known_error": "In our tests on eleven compounds of Cr to Ni, VASP's U, which acts on other orbitals than our DFT code's, gave the d states 1 to 9 points more of the valence edge, in one made the lowest empty state another band's, and moved the d states' centre up by up to 0.4 eV and the anion's p down by up to 0.6 in the five where those were compared, while another choice of orbitals often changes a share by 10 to 60% of itself."}, "notes": ["Our DFT code projects the states on free atoms' orbitals, made orthogonal by Löwdin's method, and our own script averages over energy, so counts and shares are approximate.", "A shell's centre is the mean energy of the middle 80% of its filled states, over all its element's atoms, and its marks are the means around their 10% and 90% points. Its count includes its share of the bonds, so a formally empty shell has one too.", "What a shell has below the lowest energy that is counted, as in the 2s bands of N, O and F, is left out, so its count can be short.", "Energies are from the valence-band top, and states are counted down to −12 eV, or −17 for Te 5s. A shell may have gaps between its marks, so its centre is a mean and needn't be a level. Weight in a distant band can pull a mark far out, and the centre too.", "The U lowers the filled states of the shell that it acts on and raises the empty ones, so these figures depend on its size.", "The shares of the highest filled and the lowest empty state are means over any states that are degenerate with them. Those within 0.3 eV can differ, since a flatter band nearby can outweigh that state.", "The rest of the states lies in shells that aren't named, such as most elements' outer s, or in no orbital, as between the atoms. Most metals' empty p shells aren't projected on, so their neighbours' counts and shares take in part of that weight.", "These states are calculated without spin–orbit coupling, which would split Te 5p.", "The remaining notes are on the crystal's structure and ground state.", "In our tests on oxides, the gap in r²SCAN with a U missed measured ones by 0.5 eV on average, and was about as often too wide as too narrow.", "With spin–orbit coupling a gap in r²SCAN+U is usually too narrow, so it needn't be nearer the real one than the gap without.", "r²SCAN+U can choose the wrong magnetic order, or give one to a crystal that really has none."], "caution": "The crystal's structure or ground state is in some doubt; see the notes after the results.", "values": {"filled_shells": {"Cr 3d": {"electrons_per_atom": 4.0, "centre_eV": -2.96, "lower_mark_eV": -6.9, "upper_mark_eV": -0.9}, "P 3p": {"electrons_per_atom": 1.0, "centre_eV": -6.4, "lower_mark_eV": -7.8, "upper_mark_eV": -3.4}, "Te 5s": {"electrons_per_atom": 1.9, "centre_eV": -10.65, "lower_mark_eV": -12.8, "upper_mark_eV": -3.2}, "Te 5p": {"electrons_per_atom": 2.3, "centre_eV": -4.06, "lower_mark_eV": -8.6, "upper_mark_eV": -0.1}, "O 2p": {"electrons_per_atom": 5.0, "centre_eV": -4.31, "lower_mark_eV": -7.8, "upper_mark_eV": -1.7}}, "shares_within_0.3_eV_of_the_valence_band_top_percent": {"Te 5p": 56, "O 2p": 34, "Cr 3d": 6, "P 3p": 1, "the rest": 3}, "shares_within_0.3_eV_of_the_conduction_band_bottom_percent": {"Te 5p": 68, "O 2p": 21, "Cr 3d": 5, "P 3p": 1, "the rest": 6}, "shares_of_the_highest_filled_state_percent": {"Te 5p": 59, "O 2p": 36, "Cr 3d": 2, "P 3p": 1, "the rest": 3}, "shares_of_the_lowest_empty_state_percent": {"Te 5p": 67, "O 2p": 17, "Cr 3d": 9, "P 3p": 1, "the rest": 6}, "other_spins_edge_below_the_valence_band_top_eV": 0.71, "other_spins_edge_above_the_conduction_band_bottom_eV": 0.06, "top_and_bottom_have_opposite_spins": true}, "structure": {"cell": {"a": 14.691, "b": 8.459, "c": 8.726, "beta": 122.79}, "sites": [["Cr", "4a", 0, 0.2469, 0], ["Cr", "4a", 0.2047, 0.2514, 0.6169], ["P", "4a", 0.1018, 0.4592, 0.8013], ["P", "4a", 0.2405, 0.115, 0.2896], ["P", "4a", 0.462, 0.3851, 0.8219], ["Te", "4a", 0.3608, 0.2348, 0.0747], ["O", "4a", 0.0128, 0.3423, 0.7962], ["O", "4a", 0.0342, 0.45, 0.1254], ["O", "4a", 0.0578, 0.181, 0.4963], ["O", "4a", 0.1476, 0.188, 0.1171], ["O", "4a", 0.1589, 0.45, 0.4772], ["O", "4a", 0.187, 0.3486, 0.8066], ["O", "4a", 0.2472, 0.1523, 0.4637], ["O", "4a", 0.2489, 0.0628, 0.7742], ["O", "4a", 0.3438, 0.1921, 0.3013], ["O", "4a", 0.3613, 0.3076, 0.8077], ["O", "4a", 0.4548, 0.4344, 0.3367], ["O", "4a", 0.4607, 0.3551, 0.6499]], "relaxed_in": "r²SCAN+U (U = 1 eV on Cr)", "starting_structure": "a calculated one from the Materials Project"}, "ground_state": {"method": "r²SCAN+U", "program": "our DFT code", "energy_above_hull_meV_per_atom": 94, "magnetic_order": "ferrimagnetic"}, "notes_on_the_results": {"notes": ["The remaining notes are on the crystal's structure and ground state.", "The crystal's relaxation began in space group R-3c with 36 atoms in the primitive cell, and didn't keep that symmetry.", "The ground state's band edges weren't searched for again with spin–orbit coupling, so its gap with that may be too wide."]}, "run_times": {"this_property": ["Our DFT code, r²SCAN+U single point with density of states (36 atoms, 4×4×4 k-mesh, 648-point k-mesh for the density of states, spin-polarised): 5.3 min on 16 vCPUs (AMD EPYC)."]}}